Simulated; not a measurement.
{"formula": "Bi5Os2O12", "space_group": "C2/m", "property": "magnetic ground state among collinear orders", "method": {"name": "r²SCAN", "program": "dft", "known_error": "On insulators without a U in our tests, it told rightly whether a magnet has a net moment or is an antiferromagnet in 124 of 135, missed measured ordered moments by 0.4 μB on average, and gave an order to 9 of 22 that really have none. Its competing phases and elements may have used any of our builds. Put on one zero, their energies agreed within 0.13 meV per atom in nine of ten, but about one magnetic run in fifty ended in another state."}, "notes": ["The moments are spins alone, and a site's is that within a sphere whose radius is about 0.4 of its atom's shortest bond. That holds only a third to three quarters of a 4d or 5d ion's spin.", "A label such as O1 counts that element's sites, in the structure's order.", "The values with spin–orbit coupling rest on a further run, with no atom moved and the spins started along c. All the others leave it out.", "The ground state's band edges weren't searched for again with spin–orbit coupling, so its gap with that may be too wide. The ground state's two gaps alone don't show whether spin–orbit coupling has inverted the bands.", "The magnetic orders were compared without spin–orbit coupling, which is strong on Os, and can change which is lowest."], "caution": "Some of these results are doubtful; see the notes after them.", "values": {"magnetic_order": "antiferromagnetic", "kind_of_order_is_decided_in_this_method": true, "net_moment_μB_per_formula_unit": 0.0, "site_moments_μB": {"Os": [0.64, -0.64], "O1": [0.04, -0.04], "O4": [0.1, -0.1]}, "with_spin_orbit": {"sizes_of_spin_moments_μB": {"Os": 0.57}}, "without_it_on_the_same_k_points": {"sizes_of_spin_moments_μB": {"Os": 0.64}}, "list_of_orders": [{"order": "the ground state's order (spins opposed in none of the Os–Os pairs at 2.50 Å, all at 3.19 Å, half at 6.59 Å and all at 7.90 Å)", "energy_meV_per_magnetic_atom": -45}, {"order": "spins opposed in none of the Os–Os pairs at 2.50 Å, all at 3.19 Å, half at 6.59 Å and none at 7.90 Å", "energy_meV_per_magnetic_atom": -42}, {"order": "parallel spins (0.2 to 0.7 μB on Os)", "energy_meV_per_magnetic_atom": -36}, {"order": "spins opposed in none of the Os–Os pairs at 2.50 Å, none at 3.19 Å, all at 6.59 Å and none at 7.90 Å (0.3 μB on Os)", "energy_meV_per_magnetic_atom": -0.6}, {"order": "parallel spins (0.3 μB on Os)", "energy_meV_per_magnetic_atom": 0}, {"order": "spins opposed in all of the Os–Os pairs at 2.50 Å, all at 3.19 Å, none at 6.59 Å and all at 7.90 Å (0.5 μB on Os)", "energy_meV_per_magnetic_atom": 9.0}]}, "structure": {"cell": {"a": 13.167, "b": 5.716, "c": 7.9, "beta": 110.24}, "sites": [["Bi", "2a", 0, 0, 0], ["Bi", "4i", 0.3017, 0, 0.1543], ["Bi", "4i", 0.3063, 0, 0.6803], ["Os", "4h", 0, 0.2202, 0.5], ["O", "4i", 0.0097, 0, 0.3106], ["O", "4i", 0.4981, 0, 0.657], ["O", "8j", 0.1532, 0.2484, 0.0921], ["O", "8j", 0.1595, 0.2427, 0.6117]], "relaxed_in": "r²SCAN", "starting_structure": "a calculated one from the Alexandria database"}, "ground_state": {"method": "r²SCAN", "program": "dft", "energy_above_hull_meV_per_atom": 50}, "notes_on_the_results": {"notes": ["By their coarse meshes of k-points, the list's energies can be several meV off.", "Spins are parallel out to 2.52 Å, and opposed in all of the Os–Os pairs at 3.20 Å. The spins form (1 1 −1) layers 2.0 to 2.6 Å apart, two up and two down.", "This is the lowest state found from 13 collinear starts. The list's distances and energies, per Os, are from rougher runs with fewer k-points, on the structure relaxed from parallel spins. With the two compared states relaxed and with the full k-points, this state lies 5.5 meV per Os below parallel spins. The list leaves out further states, from −0.1 up.", "Without a U, the gap in r²SCAN of a compound with moments on an open d shell can be several times too narrow."]}}